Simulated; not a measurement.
{"formula": "CsAu", "space_group": "Pm-3m", "property": "relaxed structure and ground state", "method": {"name": "rVV10", "program": "VASP 6.6.1", "in_general": "The crystal is relaxed with density functional theory in VASP, a plane-wave PAW code, using rVV10, a nonlocal van der Waals functional, with spin. DFT starts from a learned potential's guess (PET-MAD or PET-OMat) where that lies near the starting structure, and from the starting structure too where the guess goes far. A few collinear magnetic orders are tried wherever a moment survives, and the relaxation keeps the starting symmetry unless such an order lowers it. All this is at 0 K, for perfectly ordered crystals, without zero-point energy, spin–orbit coupling or a Hubbard U. VASP gives the energies, forces and stresses, and our own optimiser moves the atoms and the cell, with the stress corrected for the finite cutoff."}, "structure": {"cell": {"a": 4.244}, "sites": [["Cs", "1a", 0, 0, 0], ["Au", "1b", 0.5, 0.5, 0.5]], "relaxed_in": "rVV10", "starting_structure": "a measured one from the Crystallography Open Database", "before_relaxation": {"space_group": "Pm-3m", "cell": {"a": 4.258}, "sites": [["Cs", "1a", 0, 0, 0], ["Au", "1b", 0.5, 0.5, 0.5]]}}, "values": {"volume_Å3_per_atom": 38.21, "density_g_per_cm3": 7.17, "formation_energy_eV_per_atom": -0.454, "band_gap_eV": 0.88, "least_direct_gap_eV": 1.51, "magnetic_order": "none"}, "measured": ["Measured at 293 K: a = 4.258 Å (Zachwieja, Zeitschrift für anorganische und allgemeine Chemie 619, 1095, 1993; COD 1517937). The relaxed volume is 1.0% smaller."], "notes_on_the_results": {"notes": ["Relaxed CsAu: space group Pm-3m, 2 atoms in the primitive cell, 38.21 Å³ per atom, 7.17 g/cm³", "Neighbours: Cs has 8 Au at 3.68 Å and 6 Cs at 4.24 Å. Au has 8 Cs at 3.68 Å [cube].", "Formation energy: −0.454 eV per atom, from bcc Cs (space group Im-3m) and fcc Au (space group Fm-3m).", "Magnetism: no moments survive from a start with parallel spins.", "Band gap (rVV10): 0.88 eV, indirect, from R to X. The least direct gap is 1.51 eV, at R."]}, "run_times": {"this_calculation": ["VASP, rVV10 single point (2 atoms, 54 k-points, spin-polarised, light settings): 15 s on 16 vCPUs (AMD EPYC).", "The learned potential PET-OMat, finite-difference Hessian to precondition DFT's relaxation, 2 runs (2 atoms): 8 to 9 s each on 4 vCPUs (AMD EPYC).", "VASP, rVV10 relaxation, 2 runs (2 atoms): 43 s (54 k-points, 4 steps) and 47 s (256 k-points, 3 steps) on 16 vCPUs.", "VASP, rVV10 single point with band energies (2 atoms, 250 k-points, bands at 90 k-points): 29 s on 16 vCPUs (Intel Xeon).", "Together these used 37 vCPU-minutes."]}}